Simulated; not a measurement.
{"material": "amorphous Zr₀.₆La₀.₄O₁.₈ on 4H-SiC", "family": "amorphous insulators on GaN and silicon carbide", "design": {"channel": "4H-SiC", "host": "Zr", "guest": "La", "share": 0.4, "nitrogen": 0}, "what": "band alignment of amorphous Zr₀.₆La₀.₄O₁.₈ on 4H-SiC(0001)", "method": "The line-up is the mean of 10 stacks in r²SCAN, and the insulator's edges are the median of 6 vibrating cells in dielectric-dependent PBE0. All were quenched with the learned potential PET-MAD. The channel's edges are HSE06's, with spin–orbit coupling. The code is our DFT code, but for the channel's lattice and spin–orbit shift and the permittivity, which are VASP's. The interfaces are abrupt, with no interlayer. A stack has a gap if r²SCAN gives it over 0.3 eV at its one k-point. The others are averaged in, and the barriers are unsound if they are the majority. The optical permittivity is from r²SCAN in VASP.", "check_against_measurements": {"summary": "Barriers for holes were compared with 18 photoemission values from three groups, mostly of simple oxides on GaN. A change of insulator within one group's values was 0.63 eV off, against 1.03 eV for predicting no change, but among the metal oxides alone it was hardly better than predicting no change. Barriers for electrons failed the same check (1.6 eV off, no better than no change), and oxynitrides, the interface's own dipole and the other properties are unchecked.", "properties": {"barrier for holes": {"bar": "missed, with an error in a change of 0.63 eV, where 0.5 was allowed and predicting no change gives 1.03", "least_change_taken_as_resolved": "0.65 eV"}}, "failed": {"barrier for electrons": "an error in a change of 1.63 eV, against a bar of 0.50 and 1.60 for predicting no change"}}, "known_limit": "Against 12 measured cases on GaN and SiC, ten of this method's conduction edges were within about 0.8 eV, as often high as low. MgO's was about 3 eV too low, and that of an oxide of Al and Ti 1.5 eV too high. So a change in the barrier for electrons between insulators was no better than predicting none.", "caveats": ["By our own rule, a cell is partly crystallised if its cations' strongest Bragg peak is over half a perfect crystal's. Glassy ones have 0.15 to 0.4 of it, and some lie between.", "The hybrid's gaps of these glasses can miss those of real films by about 2 eV either way. Silica's is 9.9 eV against a measured 8.9 (Afanas'ev and Stesmans, 2000), and MgO's barriers on GaN are 2.3 eV for holes and 0.1 for electrons, against a measured 1.2 and 2.8 (Supardan and colleagues, 2019)."], "percent_of_stacks_with_a_gap": 100.0, "channel_gap_ev": 3.137, "values": {"electron_barrier_ev": 0.223, "hole_barrier_ev": 2.172, "insulator_gap_ev": 5.532, "density_g_cm3": 5.689, "optical_permittivity": 4.387}, "standard_errors_of_sampling": {"electron_barrier_ev": 0.127, "hole_barrier_ev": 0.093, "insulator_gap_ev": 0.113, "density_g_cm3": 0.068, "optical_permittivity": 0.046}, "partly_crystallised_but_counted_with_the_rest": {"stacks": "1 of 10", "cells_of_the_glass": "0 of 6"}, "definitions": "The barrier for holes is the channel's valence edge less the insulator's, and that for electrons is the insulator's conduction edge less the channel's. By our own rule, the glass's valence edge passes over one filled level for every 20 anions, which in oxides usually puts it 0.2 to 0.7 eV under the highest, and with nitrogen can put it further. Its conduction edge passes over up to as many empty levels that are spread over fewer than ten atoms.", "run_times": ["r²SCAN and HSE06 on the channel's crystal in our DFT code (8 atoms): 8 s on 16 vCPUs (Intel Xeon).", "melt, quench and vibrations of the glass with PET-MAD, 6 runs (98 atoms): 708 to 824 s each on 4 vCPUs (Intel Xeon).", "r²SCAN relaxation of the glass in our DFT code, 6 runs (98 atoms): 171 to 575 s each on 16 vCPUs (AMD EPYC, Intel Xeon).", "levels of the glass in our DFT code, once with HSE06 and twice with dielectric-dependent PBE0, 6 runs (98 atoms): 228 to 655 s each on 16 vCPUs (AMD EPYC, Intel Xeon).", "melt and quench of the insulator on the channel with PET-MAD, 10 runs (264 atoms): 889 to 1,684 s each on 16 vCPUs (AMD EPYC, Intel Xeon).", "r²SCAN relaxation of the stack in our DFT code, 10 runs (360 atoms): 170 to 428 s each on 16 vCPUs (AMD EPYC, Intel Xeon)."]}